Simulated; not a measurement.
{"formula": "HfO2", "space_group": "P4_2/mnm", "property": "point defect", "of": {"defect": "Zr on Hf's site"}, "method": {"name": "HSE06 supercell at one k-point, with the atoms held where r²SCAN left them after a search in PBEsol, and corrected for its size", "program": "VASP 6.6.1, with our DFT code for the band gap and the permittivities, and pydefect 0.10.1 for the correction"}, "notes": ["Charges from +2 to −4 were calculated, in a supercell of 72 atoms whose images lie 9.7 Å apart. There, at one mean-value k-point, away from Γ, VASP relaxed 26 defect structures with PBEsol, and then, with r²SCAN, the best at each charge that the defect held. A relaxation stops, often at its first step in the second functional, once it is predicted to gain under 4 meV more in the first or 8 meV in the second, and that gain is counted. One that runs out of steps may have up to 50 meV left. The size correction (after Kumagai and Oba) uses a static permittivity of 25 to 29 by axis.", "VASP then ran HSE06 on six of the defect's structures and on the perfect cell, with the atoms held. Those are the states that were stable in r²SCAN or might become so, with any other spin that lay lowest in PBEsol but that neither of the two could hold, and the hybrid hasn't tested any other charge. The valence-band top is the perfect cell's highest level, moved by r²SCAN's step from its k-point to the true top, and the gap of 5.6 eV is HSE06's by our DFT code. These values leave out spin–orbit coupling, which hardly changes the ground state's gap.", "An electron that might trap itself beside it wasn't sought.", "The remaining notes are on the crystal's structure and ground state.", "The gap in r²SCAN is typically 20 to 30% too narrow, by our tests."], "caution": "Some of these results are doubtful; see the notes after them.", "structure": {"cell": {"a": 4.838, "c": 3.22}, "sites": [["Hf", "2a", 0, 0, 0], ["O", "4f", 0.3051, 0.3051, 0]], "relaxed_in": "r²SCAN", "starting_structure": "a calculated one from the Materials Project"}, "values": {"stable_charges": null, "transition_levels": null}, "ground_state": {"method": "r²SCAN", "program": "our DFT code", "energy_above_hull_meV_per_atom": 41, "magnetic_order": "none"}, "notes_on_the_results": {"notes": ["Its levels in HSE06 aren't settled, since the study in r²SCAN, with self-interaction taken out, traps a hole on it, and the hybrid binds it less than that study does, and by under 0.6 eV if at all, on a structure from that study.", "Counting from the valence-band top, the study from r²SCAN's energies, in the same gap, has (+1/0) at 0.31 eV; (0/−1) at 5.18 eV; (−1/−2) at 5.22 eV; (−2/−4) at 5.41 eV. That study's energy at a charge of +1 isn't plain r²SCAN's, whose self-interaction tends to spread a carrier. The trapped hole's energy is taken from its orbital, as calculated in the same structure without that carrier. Not all of that study's levels are settled.", "These further numbers aren't settled. By HSE06's own states, at +1, 0, −1, −2, −3 and −4, (+1/0) lies 0.01 eV above the valence-band top, (0/−1) lies 0.33 eV below the conduction-band bottom, (−1/−2) lies 0.25 eV below the conduction-band bottom and (−2/−4) lies 0.10 eV below the conduction-band bottom.", "The remaining notes are on the crystal's structure and ground state.", "The crystal lies 41 meV per atom above another structure of this formula, a measured one (COD 1528988) in space group P2_1/c."], "on_the_method": {"known_error": "This sort of defect wasn't checked systematically, but donors' levels deeper than 0.1 eV were 0.3 eV from measured ones on average, and anion vacancies' 0.5 eV."}}, "run_times": {"this_property": ["Our DFT code, r²SCAN single point (6 atoms, 175 k-points): 6 s on 4 vCPUs (Intel Xeon).", "Our DFT code, HSE06 single point with band energies (6 atoms, 64 k-points, bands at 1 k-point): 12 s on 16 vCPUs (Intel Xeon).", "Our DFT code, r²SCAN single point with band energies (6 atoms, 250 k-points, bands at 4 k-points): 4 s on 4 vCPUs (Intel Xeon).", "Our DFT code, r²SCAN DFPT Γ-point phonons, permittivity and Born charges with their ground state (6 atoms, 175 k-points, further k-points of its own for the field's response): 26 s on 4 vCPUs (Intel Xeon).", "pydefect, finite-size charge corrections, 36 runs: 1 to 3 s each on 4 vCPUs (AMD EPYC), summing to 74 s.", "Its runs, timed or not, include those on the perfect crystal, and the semilocal search for the defect's structures."]}}